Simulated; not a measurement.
{"formula": "ScAg2Au", "space_group": "Pmmn", "property": "Mössbauer parameters", "of": {"nucleus": "197Au"}, "method": {"name": "r²SCAN", "program": "dft", "known_error": "Those of linear gold(I) were 11 to 38% too small, and those of square-planar gold(III) up to 1.9 mm/s off, most of all where the measured one is near zero."}, "notes": ["Spin–orbit coupling is left out, which can move the gradients at and beside Au. In our tests it moved some heavy elements' by next to nothing, and Bi's in Bi₂Se₃ by over half.", "The line was fitted to shifts from −1.47 to +2.45 mm/s, so one outside that range may be further off."], "structure": {"origin_choice": 2, "cell": {"a": 4.861, "b": 5.766, "c": 5.139}, "sites": [["Sc", "2a", 0.25, 0.25, 0.1352], ["Ag", "4e", 0.25, 0.5024, 0.6454], ["Au", "2b", 0.25, 0.75, 0.1479]], "relaxed_in": "r²SCAN", "starting_structure": "a calculated one from the Open Quantum Materials Database"}, "values": {"sites": {"Au": {"isomer_shift_mm_per_s": null, "quadrupole_splitting_mm_per_s": -1.49, "Vzz_1e21_V_per_m2": -13.9, "asymmetry": 0.28, "Vzz_axis": "along c"}}}, "ground_state": {"method": "r²SCAN", "program": "dft", "energy_above_hull_meV_per_atom": 44, "magnetic_order": "none"}, "notes_on_the_results": {"notes": ["The parameters are for atoms at rest. Velocities are for the γ ray of 77.3 keV. The splitting has the sign of eQVzz, for the ground level's tabulated quadrupole moment Q of +547 mb (Stone, IAEA, INDC(NDS)-0833, 2021).", "At Au the isomer shift comes out as +4.43 mm/s.", "By Löwdin's projections in the DFT code, Au's d orbitals hold 9.66 electrons, and dxy + dx²−y² − (dxz + dyz)/2 − dz² is −0.02, with z along the axis of Vzz. These counts move charge from anions to cations, so they compare only between sites with like neighbours, and to about 0.03 electron. A positive imbalance makes Vzz more positive, but uneven p orbitals, which aren't counted, often outweigh it.", "The isomer shift is against a source in Pt, from the density at the nucleus by a straight line that is fitted to the measured shifts of 12 sites. It misses those by nearly a fifth of their range, so the shift isn't given as a value."]}, "run_times": {"this_property": ["r²SCAN single point with electric field gradients (8 atoms, 2,640 k-points): 2.1 min on 4 vCPUs (Intel Xeon).", "r²SCAN single point with electric field gradients on a coarser k-mesh as a check (8 atoms, 1,296 k-points): 52 s on 4 vCPUs (Intel Xeon).", "r²SCAN single point (8 atoms, 588 k-points): 40 s on 4 vCPUs (AMD EPYC).", "Together these used 15 vCPU-minutes."]}}